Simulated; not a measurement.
{"material": "amorphous SiO₂/largely crystalline HfO₂ with an oxide layer of Tm, at 10.9×10¹⁴ cations/cm²", "family": "thinner and thicker dipole layers between amorphous silica and largely crystalline hafnia", "design": {"dopant": "Tm", "codopant": null, "share": 50, "cations": 12}, "added_cations_1e14_per_cm2": {"Tm": 10.88}, "method": "Learned potentials made this structure. NEP89 quenched the two films, and PET-MAD relaxed them, and then, with every mass set to 25 u, melted the middle of the stack at 5000 K, held it at 3200 K for 4.5 ps, cooled it to 1400 K in 9 ps and then to 100 K, and relaxed it. r²SCAN in our DFT code at 500 eV (PAW, Γ point, dipole correction) then relaxed it for up to 12 steps, towards 0.12 eV/Å. Atoms tagged 0 stayed where the potentials put them, and those tagged 2 moved as one body. The undoped stacks' and crystalline oxides' values were calculated beforehand in our DFT code, with the same PAW files. A threshold shift is the vacuum step of a blank, which is the same stack with a layer of HfO₂, less this stack's. The learned potential is poor for open 4f shells, so it melted Lu in place of Tm, and only the DFT relaxation tells the two apart. There Tm is trivalent, with its 4f electrons held in the core, so their levels are left out of the gap. The blank's layer has as many cations as this one. What HSE06 adds to the blank is taken from a blank with eight. No cell was tested for whether bonds still join the silica to the hafnia.", "check_against_measurements": "At this dose the method failed its check. With La, Al and Y, mean shifts from the blank were 0.37 V off, where predicting no shift gives 0.29, though the three came out in the measured order. From the stack with no layer, which wasn't the check's zero, they were 0.20 V off. The measured values were interpolated or scaled from other doses, and the other elements and quantities are unchecked at this one. No measured shift was compared for Tm.", "limits": "There is no silicon channel, gate metal or fixed charge, and the layer was put at the interface by hand. The potentials have no explicit long-range electrostatics. PET-MAD's energies favour large dipoles more than r²SCAN's do, so it probably exaggerates differences between layers. The slab's free faces can set its gap. The melt's height is fixed by an assumed volume for each oxide, which the added thickness mostly repeats.", "note": "This is one small glass. Its step scatters from glass to glass by 0.6 to 1.2 V, depending on the layer, so only the mean of many is a prediction. A state's shares are as our DFT code divides it among the atoms, and another division would give other shares.", "caution": "Some of these results are doubtful; see the notes after them.", "zero_of_the_shifts": "The blank only adds HfO₂ to HfO₂, which should shift nothing, yet its vacuum step lies 0.41 ± 0.05 V from that of the stack with no layer, for an unknown cause. So the zero of these shifts is unsure by about that much, and those from the blank were mostly more negative than the measured ones. This layer's mean shift is negative from the blank and positive from the stack with no layer, so the calculation doesn't show which way it moves a threshold.", "threshold_shift_of_all_cells_V": {"mean": -0.392, "standard_error": 0.08, "cells": 128, "mean_from_the_stack_with_no_layer": 0.018}, "r2SCAN": {"vacuum_step_hafnia_less_silica_eV": -1.147, "slab_gap_eV": 4.142, "highest_filled_state_shares": {"Si": 0.0, "O": 0.95, "Hf": 0.02, "Tm": 0.03}, "lowest_empty_state_shares": {"Si": 0.0, "O": 0.39, "Hf": 0.61, "Tm": 0.0}, "threshold_shift_V": 0.443, "largest_force_left_eV_per_angstrom": 0.286, "dopants": {"Tm": {"effective_coordination_number": 5.37, "oxygen_bond_angstrom": 2.234, "share_of_its_oxygens_on_Si": 0.55, "share_of_its_oxygens_on_Hf": 0.45}}, "Si_O_Si_bridges": 38, "oxygens_on_one_Si": 20, "O_O_bonds": 0}, "structure_from_the_learned_potentials": {"cell_angstrom": [10.5, 10.5, 30.0], "elements": "Si Si O O Si O Si O O O O O Si O O O Si O O O O Si O O Si O O O O O Si O O O O O O Si O O Si O O O Si O O O O O O Si O Si O O O Si O Si Si O Si Si Si Si Si O Si O Si O O O O Hf O Hf O O Hf O O Hf Hf Hf O Hf Hf O Hf O O O O O O O O Hf Hf O O O Hf Hf O Hf O O O O O Hf O O Hf Hf O O O Hf O O O O O Hf O O O Hf Hf O O O O Hf Hf Hf O O O O Tm O O O Tm O O O O Tm Tm O Tm Tm O Tm O O Tm O O Tm O Tm Tm O O O O Tm", "tags": "111011001010100101001111001110011000111011100111001000000111101000000110222122221111121121111222212122212212221121122211112111211122212211212121111111111111111111111111111111", "positions_angstrom": [[0.51, 10.133, 11.311], [0.483, 5.824, 13.793], [9.557, 7.467, 9.957], [8.092, 8.083, 7.64], [0.29, 3.075, 8.942], [8.244, 7.975, 12.191], [3.524, 4.917, 7.665], [3.116, 3.634, 6.721], [1.595, 10.252, 10.104], [4.098, 6.416, 5.174], [2.925, 2.961, 10.748], [0.769, 2.7, 5.744], [0.478, 9.2, 16.483], [2.774, 8.664, 6.143], [2.64, 6.227, 7.306], [7.63, 1.627, 9.655], [5.498, 5.743, 5.806], [0.844, 0.328, 12.73], [1.29, 6.825, 5.218], [4.812, 10.078, 5.737], [3.397, 8.346, 10.062], [2.491, 4.472, 10.303], [1.04, 4.418, 9.543], [4.004, 0.51, 10.628], [6.309, 0.128, 5.932], [5.06, 5.32, 7.312], [4.148, 1.454, 16.104], [2.629, 5.86, 11.118], [3.726, 4.693, 9.222], [6.863, 2.955, 7.375], [2.055, 2.389, 6.7], [5.118, 2.173, 9.01], [3.566, 5.115, 15.725], [10.346, 6.828, 7.559], [1.585, 2.335, 8.259], [8.13, 5.674, 8.653], [10.196, 6.25, 12.439], [9.651, 7.539, 11.585], [3.215, 2.011, 13.705], [6.619, 6.899, 5.75], [10.202, 3.989, 15.907], [9.534, 0.027, 10.741], [5.189, 6.626, 10.914], [3.594, 10.123, 8.173], [2.75, 7.057, 5.912], [10.047, 2.469, 10.222], [7.148, 4.953, 11.797], [5.792, 1.406, 14.123], [6.418, 1.572, 5.172], [9.166, 7.465, 5.318], [0.436, 8.566, 11.825], [3.431, 10.082, 6.566], [10.021, 4.987, 5.807], [7.791, 7.989, 6.032], [2.642, 0.963, 6.202], [6.151, 4.342, 5.198], [6.517, 0.387, 7.517], [3.647, 7.182, 11.206], [3.444, 7.865, 12.629], [3.155, 9.915, 9.741], [4.336, 2.112, 10.495], [9.66, 3.036, 7.728], [8.85, 1.502, 10.755], [9.029, 7.041, 8.479], [10.364, 6.546, 5.948], [6.956, 3.012, 5.742], [6.589, 1.735, 8.402], [8.534, 3.008, 5.345], [9.867, 3.431, 6.153], [1.419, 4.566, 13.563], [4.24, 1.062, 14.467], [7.341, 9.453, 5.479], [6.024, 7.413, 24.821], [8.416, 9.162, 22.814], [3.216, 0.412, 24.769], [5.543, 4.012, 19.452], [5.695, 2.163, 23.01], [9.833, 0.409, 23.3], [6.023, 0.413, 24.822], [3.167, 9.164, 22.812], [0.28, 7.538, 19.482], [6.612, 8.825, 19.706], [1.506, 9.14, 19.177], [2.955, 2.225, 20.641], [5.393, 7.352, 18.918], [7.168, 9.162, 24.399], [1.868, 0.446, 20.965], [8.307, 2.128, 20.597], [4.582, 7.413, 23.295], [6.204, 6.747, 14.617], [2.972, 9.169, 20.685], [4.288, 3.979, 21.173], [6.589, 6.0, 19.93], [5.695, 5.662, 23.009], [3.166, 2.164, 22.812], [0.774, 0.409, 24.825], [3.166, 5.666, 22.813], [7.082, 0.497, 20.964], [8.464, 3.914, 24.774], [8.309, 5.49, 20.726], [1.92, 5.66, 24.4], [6.023, 3.914, 24.823], [0.444, 9.161, 23.012], [4.179, 9.352, 18.959], [7.169, 5.662, 24.4], [1.919, 2.16, 24.4], [4.304, 7.41, 17.06], [7.168, 2.162, 24.4], [0.774, 3.911, 24.828], [3.215, 3.912, 24.768], [4.211, 5.58, 19.089], [4.279, 7.47, 20.974], [8.416, 2.164, 22.815], [5.5, 5.595, 16.016], [1.828, 4.01, 20.606], [3.216, 7.413, 24.771], [9.832, 7.41, 23.3], [4.583, 3.914, 23.296], [4.355, 0.31, 21.15], [9.603, 3.874, 21.025], [10.441, 9.57, 14.986], [2.887, 5.74, 20.639], [0.444, 5.66, 23.013], [9.592, 1.931, 19.005], [4.521, 2.164, 19.322], [9.315, 7.423, 21.107], [0.443, 2.161, 23.015], [5.65, 0.372, 19.47], [1.598, 6.097, 18.824], [1.681, 2.046, 19.001], [0.776, 7.41, 24.825], [1.92, 9.159, 24.399], [9.832, 3.91, 23.301], [9.642, 0.43, 21.158], [8.465, 7.413, 24.774], [8.465, 0.411, 24.772], [10.4, 7.767, 17.171], [8.205, 9.292, 20.781], [4.583, 0.414, 23.297], [0.501, 0.438, 19.449], [5.694, 9.163, 23.009], [7.096, 1.828, 18.835], [8.416, 5.665, 22.815], [6.128, 10.459, 17.433], [2.413, 3.446, 14.955], [0.128, 2.658, 15.095], [6.765, 6.704, 17.408], [9.809, 5.323, 14.958], [8.738, 6.234, 17.018], [2.083, 8.885, 16.303], [8.182, 1.334, 15.724], [1.29, 7.003, 14.584], [7.108, 3.747, 20.731], [6.414, 5.085, 9.858], [6.212, 2.27, 16.257], [9.058, 4.081, 17.029], [6.703, 3.078, 12.992], [6.592, 6.821, 12.633], [3.828, 9.974, 14.514], [2.276, 6.531, 16.691], [0.101, 0.032, 17.339], [1.093, 4.386, 16.715], [0.436, 3.871, 18.952], [9.352, 9.329, 19.172], [5.862, 4.051, 17.483], [4.166, 9.631, 16.713], [1.657, 7.413, 21.01], [8.393, 0.522, 17.604], [9.691, 0.978, 14.193], [8.463, 1.845, 12.308], [5.418, 2.871, 11.389], [6.266, 3.992, 14.899], [9.428, 5.878, 19.036], [1.998, 8.946, 13.802]]}, "structure_after_r2SCAN": {"cell_angstrom": [10.5, 10.5, 30.0], "elements": "Si Si O O Si O Si O O O O O Si O O O Si O O O O Si O O Si O O O O O Si O O O O O O Si O O Si O O O Si O O O O O O Si O Si O O O Si O Si Si O Si Si Si Si Si O Si O Si O O O O Hf O Hf O O Hf O O Hf Hf Hf O Hf Hf O Hf O O O O O O O O Hf Hf O O O Hf Hf O Hf O O O O O Hf O O Hf Hf O O O Hf O O O O O Hf O O O Hf Hf O O O O Hf Hf Hf O O O O Tm O O O Tm O O O O Tm Tm O Tm Tm O Tm O O Tm O O Tm O Tm Tm O O O O Tm", "tags": "111011001010100101001111001110011000111011100111001000000111101000000110222122221111121121111222212122212212221121122211112111211122212211212121111111111111111111111111111111", "positions_angstrom": [[0.569, 10.108, 11.146], [0.631, 5.629, 13.364], [9.543, 7.596, 9.882], [8.092, 8.083, 7.64], [0.309, 3.1, 8.924], [8.398, 7.914, 12.218], [3.524, 4.917, 7.665], [3.116, 3.634, 6.721], [1.636, 10.214, 9.942], [4.098, 6.416, 5.174], [2.896, 2.956, 10.671], [0.769, 2.7, 5.744], [0.424, 9.089, 16.024], [2.774, 8.664, 6.143], [2.64, 6.227, 7.306], [7.648, 1.631, 9.629], [5.498, 5.743, 5.806], [0.956, 0.319, 12.524], [1.29, 6.825, 5.218], [4.812, 10.078, 5.737], [3.504, 8.389, 10.166], [2.49, 4.487, 10.295], [1.041, 4.455, 9.518], [4.036, 0.531, 10.626], [6.309, 0.128, 5.932], [5.06, 5.32, 7.312], [4.02, 1.535, 15.604], [2.71, 5.905, 11.049], [3.731, 4.675, 9.208], [6.863, 2.955, 7.375], [2.055, 2.389, 6.7], [5.097, 2.134, 8.956], [3.639, 5.063, 15.309], [10.346, 6.828, 7.559], [1.585, 2.335, 8.259], [8.13, 5.674, 8.653], [10.345, 6.119, 12.038], [9.75, 7.512, 11.472], [3.392, 2.021, 13.144], [6.619, 6.899, 5.75], [10.315, 3.916, 15.49], [9.581, -0.033, 10.581], [5.328, 6.563, 10.782], [3.594, 10.123, 8.173], [2.75, 7.057, 5.912], [10.094, 2.452, 10.196], [7.249, 4.921, 11.713], [5.864, 1.253, 13.801], [6.418, 1.572, 5.172], [9.166, 7.465, 5.318], [0.546, 8.534, 11.681], [3.431, 10.082, 6.566], [10.021, 4.987, 5.807], [7.791, 7.989, 6.032], [2.642, 0.963, 6.202], [6.151, 4.342, 5.198], [6.517, 0.387, 7.517], [3.834, 7.124, 11.168], [3.794, 7.66, 12.666], [3.221, 9.922, 9.733], [4.315, 2.143, 10.449], [9.66, 3.036, 7.728], [8.915, 1.447, 10.651], [9.029, 7.041, 8.479], [10.364, 6.546, 5.948], [6.956, 3.012, 5.742], [6.589, 1.735, 8.402], [8.534, 3.008, 5.345], [9.867, 3.431, 6.153], [1.566, 4.381, 13.09], [4.276, 1.028, 14.006], [7.341, 9.453, 5.479], [5.93, 7.405, 24.306], [8.322, 9.154, 22.298], [3.123, 0.404, 24.253], [5.435, 4.064, 19.058], [5.601, 2.155, 22.495], [9.739, 0.401, 22.784], [5.93, 0.406, 24.306], [3.073, 9.156, 22.296], [0.144, 7.499, 18.961], [6.533, 8.855, 19.221], [1.41, 9.108, 18.667], [2.867, 2.213, 20.125], [5.322, 7.354, 18.512], [7.074, 9.154, 23.883], [1.779, 0.434, 20.453], [8.246, 2.102, 20.075], [4.488, 7.405, 22.779], [7.006, 6.42, 14.652], [2.852, 9.149, 20.186], [4.178, 3.978, 20.683], [6.399, 6.002, 19.658], [5.601, 5.654, 22.494], [3.072, 2.156, 22.297], [0.681, 0.402, 24.309], [3.072, 5.658, 22.297], [7.004, 0.497, 20.491], [8.371, 3.906, 24.258], [8.216, 5.491, 20.201], [1.826, 5.652, 23.884], [5.93, 3.906, 24.308], [0.351, 9.154, 22.496], [4.086, 9.339, 18.488], [7.075, 5.654, 23.884], [1.826, 2.153, 23.884], [4.345, 7.408, 16.554], [7.075, 2.154, 23.884], [0.68, 3.903, 24.312], [3.121, 3.905, 24.252], [4.081, 5.594, 18.56], [4.165, 7.462, 20.484], [8.322, 2.156, 22.3], [5.55, 5.488, 15.757], [1.743, 3.985, 20.12], [3.122, 7.405, 24.255], [9.738, 7.402, 22.784], [4.489, 3.906, 22.78], [4.262, 0.305, 20.648], [9.518, 3.86, 20.498], [10.395, 9.357, 14.52], [2.75, 5.739, 20.136], [0.35, 5.653, 22.497], [9.524, 1.883, 18.484], [4.467, 2.172, 18.842], [9.223, 7.422, 20.602], [0.35, 2.153, 22.499], [5.572, 0.358, 19.017], [1.47, 6.038, 18.371], [1.612, 2.036, 18.489], [0.682, 7.403, 24.309], [1.827, 9.152, 23.883], [9.738, 3.902, 22.785], [9.568, 0.403, 20.638], [8.371, 7.405, 24.258], [8.371, 0.403, 24.256], [10.314, 7.696, 16.704], [8.139, 9.289, 20.282], [4.49, 0.406, 22.781], [0.447, 0.427, 18.922], [5.6, 9.156, 22.493], [7.04, 1.734, 18.317], [8.322, 5.657, 22.299], [6.021, 10.442, 16.921], [2.562, 3.302, 14.593], [0.276, 2.544, 14.775], [6.709, 6.605, 17.199], [9.91, 5.141, 14.44], [8.604, 6.218, 16.323], [2.035, 8.783, 15.851], [8.167, 1.324, 15.339], [1.389, 6.81, 14.194], [7.047, 3.715, 20.188], [6.416, 4.958, 9.792], [6.141, 2.156, 15.959], [9.156, 4.074, 16.588], [6.79, 3.014, 12.793], [6.745, 6.746, 12.607], [3.805, 9.968, 14.113], [2.307, 6.413, 16.271], [0.059, -0.021, 16.792], [1.195, 4.363, 16.273], [0.323, 3.883, 18.467], [9.267, 9.31, 18.653], [5.856, 4.011, 17.111], [4.107, 9.582, 16.277], [1.538, 7.407, 20.51], [8.329, 0.387, 17.155], [9.757, 0.891, 13.934], [8.537, 1.747, 12.198], [5.444, 3.006, 11.204], [6.126, 3.886, 14.583], [9.288, 5.88, 18.524], [2.05, 8.799, 13.504]]}, "notes_on_the_results": {"known_limit": "Where our DFT code holds a lanthanide's 4f shell in the core, it uses pslibrary's PAW files with an added f projector. That projector was set by agreement with VASP, so a repeat in VASP isn't wholly independent. "}, "run_times": ["melt and quench of 2 cells with the learned potential PET-MAD, 64 runs (174 atoms): 3,238 to 5,021 s each on 4 vCPUs (AMD EPYC).", "r²SCAN relaxation in our DFT code, 128 runs (174 atoms): 156 to 1,093 s each on 16 vCPUs (AMD EPYC, Intel Xeon).", "HSE06 single point in our DFT code, 4 runs (174 atoms): 609 to 1,750 s each on 16 vCPUs (AMD EPYC, Intel Xeon)."]}